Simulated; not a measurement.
{"material": "amorphous SiO₂/largely crystalline HfO₂ with an oxide layer of 50% Nd and 50% Sc, at 3.6×10¹⁴ cations/cm²", "family": "thinner and thicker dipole layers between amorphous silica and largely crystalline hafnia", "design": {"dopant": "Sc", "codopant": "Nd", "share": 50, "cations": 4}, "added_cations_1e14_per_cm2": {"Nd": 1.81, "Sc": 1.81}, "method": "Learned potentials made this structure. NEP89 quenched the two films, and PET-MAD relaxed them, and then, with every mass set to 25 u, melted the middle of the stack at 5000 K, held it at 3200 K for 4.5 ps, cooled it to 1400 K in 9 ps and then to 100 K, and relaxed it. r²SCAN in our DFT code at 500 eV (PAW, Γ point, dipole correction) then relaxed it for up to 12 steps, towards 0.12 eV/Å. Atoms tagged 0 stayed where the potentials put them, and those tagged 2 moved as one body. The undoped stacks' and crystalline oxides' values were calculated beforehand in our DFT code, with the same PAW files. A threshold shift is the vacuum step of a blank, which is the same stack with a layer of HfO₂, less this stack's. The learned potential is poor for open 4f shells, so it melted La in place of Nd, and only the DFT relaxation tells the two apart. There Nd is trivalent, with its 4f electrons held in the core, so their levels are left out of the gap. The blank's layer has as many cations as this one. What HSE06 adds to the blank is taken from a blank with eight. No cell was tested for whether bonds still join the silica to the hafnia.", "check_against_measurements": "At this dose the method failed its check. With La, Al and Y, mean shifts from the blank were 0.165 V off, where predicting no shift gives 0.166, though the three came out in the measured order. From the stack with no layer, which wasn't the check's zero, they were 0.05 V off. The measured values were interpolated or scaled from other doses, and the other elements and quantities are unchecked at this one. No measured shift was compared for Nd. Measured with Sc alone, in other stacks: −0.05 V for a whole film of its oxide, with fixed charge taken out (Adachi et al., ECS Transactions 11(4), 157, 2007).", "limits": "There is no silicon channel, gate metal or fixed charge, and the layer was put at the interface by hand. The potentials have no explicit long-range electrostatics. PET-MAD's energies favour large dipoles more than r²SCAN's do, so it probably exaggerates differences between layers. The slab's free faces can set its gap. The melt's height is fixed by an assumed volume for each oxide, which the added thickness mostly repeats.", "note": "This is one small glass. Its step scatters from glass to glass by 0.6 to 1.2 V, depending on the layer, so only the mean of many is a prediction. A state's shares are as our DFT code divides it among the atoms, and another division would give other shares.", "caution": "Some of these results are doubtful; see the notes after them.", "zero_of_the_shifts": "The blank only adds HfO₂ to HfO₂, which should shift nothing, yet its vacuum step lies 0.21 ± 0.05 V from that of the stack with no layer, for an unknown cause. So the zero of these shifts is unsure by about that much, and those from the blank were mostly more negative than the measured ones.", "threshold_shift_of_all_cells_V": {"mean": -0.239, "standard_error": 0.07, "cells": 127, "mean_from_the_stack_with_no_layer": -0.028}, "r2SCAN": {"vacuum_step_hafnia_less_silica_eV": -1.184, "slab_gap_eV": 4.485, "highest_filled_state_shares": {"Si": 0.0, "O": 0.95, "Hf": 0.04, "Sc": 0.0, "Nd": 0.0}, "lowest_empty_state_shares": {"Si": 0.02, "O": 0.43, "Hf": 0.09, "Sc": 0.31, "Nd": 0.15}, "threshold_shift_V": -1.031, "largest_force_left_eV_per_angstrom": 0.087, "dopants": {"Nd": {"effective_coordination_number": 4.17, "oxygen_bond_angstrom": 2.33, "share_of_its_oxygens_on_Si": 0.82, "share_of_its_oxygens_on_Hf": 0.45}, "Sc": {"effective_coordination_number": 4.29, "oxygen_bond_angstrom": 2.041, "share_of_its_oxygens_on_Si": 0.6, "share_of_its_oxygens_on_Hf": 0.5}}, "Si_O_Si_bridges": 42, "oxygens_on_one_Si": 12, "O_O_bonds": 0}, "structure_from_the_learned_potentials": {"cell_angstrom": [10.5, 10.5, 28.0], "elements": "Si O Si Si Si O O Si O O Si O O O O O Si O Si O O O O Si O Si Si O O O O Si O O O Si Si Si O O O Si Si Si Si O Si O O O O O O Si O O Si O O O O O O O O O Si O O Si O O Hf Hf O O O O Hf O Hf O O O O O O O Hf O O O O Hf Hf O O O Hf Hf O O Hf Hf O O O Hf O O O O O O O Hf Hf O Hf O O O O O O O O Hf O Hf O Hf Hf O O Hf O Hf O Hf O Hf Hf O O O O O Sc Nd Sc O Nd O", "tags": "0001010000011000011101010110001101000011101101101010110000110100111010112122212111221112112122221221222122112211222122111122111212112112212211111111111111", "positions_angstrom": [[4.517, 4.554, 6.282], [3.075, 4.313, 6.975], [4.161, 9.939, 6.299], [6.97, 8.325, 12.287], [8.043, 7.101, 6.365], [4.15, 0.786, 10.373], [4.951, 3.144, 5.626], [3.866, 0.668, 8.78], [1.1, 3.578, 8.642], [8.564, 9.489, 8.731], [5.426, 1.963, 6.643], [9.57, 0.307, 10.856], [10.443, 1.842, 12.887], [9.339, 2.092, 8.37], [1.422, 2.11, 6.535], [8.844, 5.83, 5.768], [1.598, 0.598, 7.116], [10.308, 3.288, 15.072], [3.237, 1.086, 11.706], [7.345, 9.164, 10.952], [9.036, 8.365, 6.427], [4.649, 4.886, 12.206], [6.899, 2.22, 7.208], [9.038, 7.615, 15.475], [2.257, 0.732, 8.594], [5.854, 5.472, 11.269], [8.847, 9.449, 10.319], [7.51, 6.721, 7.862], [4.508, 1.939, 7.996], [8.569, 0.456, 6.474], [9.088, 5.901, 11.469], [9.677, 7.282, 12.072], [5.689, 4.797, 7.389], [5.87, 9.065, 13.188], [2.621, 10.382, 6.08], [6.006, 6.187, 8.161], [9.541, 4.578, 6.484], [8.461, 1.982, 6.989], [3.514, 10.304, 12.732], [5.643, 5.961, 9.74], [9.827, 8.219, 10.748], [9.264, 9.726, 7.263], [3.563, 3.977, 13.155], [4.736, 10.053, 13.843], [1.624, 3.633, 7.089], [1.693, 1.031, 11.244], [0.279, 0.598, 11.932], [5.227, 0.574, 5.828], [6.322, 6.805, 12.118], [0.638, 4.596, 6.225], [2.102, 4.616, 13.202], [5.017, 7.252, 7.44], [0.545, 9.78, 12.784], [9.418, 2.505, 13.941], [9.304, 4.631, 8.117], [4.519, 5.859, 5.291], [5.155, 7.275, 5.814], [0.322, 10.137, 7.308], [7.487, 8.102, 15.47], [8.887, 3.853, 13.08], [6.736, 7.377, 5.43], [8.437, 7.989, 12.937], [4.384, 8.617, 5.393], [4.37, 9.854, 7.939], [0.467, 6.923, 12.964], [9.573, 3.529, 10.541], [8.652, 4.37, 11.566], [8.979, 3.137, 5.967], [3.937, 9.259, 15.036], [10.008, 3.449, 9.002], [3.588, 2.492, 12.438], [7.04, 4.348, 11.299], [3.716, 2.851, 21.189], [1.939, 6.504, 18.501], [8.959, 1.44, 20.703], [3.718, 1.478, 22.663], [1.968, 3.968, 20.886], [9.184, 7.566, 17.146], [0.217, 2.854, 21.184], [7.13, 2.571, 19.081], [5.475, 1.213, 18.603], [8.898, 4.927, 17.142], [5.464, 1.44, 20.703], [3.714, 6.738, 22.634], [2.092, 2.757, 17.005], [0.291, 7.857, 19.025], [2.038, 7.853, 16.958], [1.971, 9.225, 20.875], [5.424, 6.48, 18.52], [3.787, 0.031, 18.594], [7.216, 4.299, 22.707], [8.955, 10.13, 17.141], [3.713, 4.296, 22.709], [0.219, 8.108, 21.155], [5.464, 5.446, 22.273], [8.964, 3.966, 20.892], [10.32, 8.615, 15.304], [3.722, 9.534, 22.693], [8.969, 0.184, 22.28], [0.275, 9.168, 17.402], [5.464, 3.966, 20.897], [0.218, 4.299, 22.702], [7.219, 8.105, 21.159], [3.817, 3.827, 16.774], [0.215, 6.738, 22.627], [5.462, 6.693, 20.681], [3.747, 2.547, 19.029], [8.99, 6.281, 18.661], [5.473, 9.223, 20.878], [1.968, 6.698, 20.677], [8.816, 2.417, 17.164], [5.333, 0.979, 14.158], [7.213, 1.48, 22.664], [0.22, 9.536, 22.693], [0.218, 1.48, 22.654], [8.961, 1.09, 18.636], [3.72, 8.106, 21.156], [7.213, 6.739, 22.635], [7.232, 3.834, 17.465], [3.664, 7.783, 19.001], [5.427, 2.587, 17.027], [9.117, 6.158, 14.792], [8.96, 6.695, 20.677], [7.223, 9.535, 22.698], [5.86, 0.049, 16.788], [3.563, 5.305, 18.161], [0.286, 0.102, 18.843], [1.968, 5.446, 22.265], [7.182, 0.033, 18.928], [7.213, 2.852, 21.19], [0.265, 2.592, 18.941], [7.176, 9.097, 17.361], [8.966, 5.446, 22.268], [1.28, 5.203, 16.158], [7.219, 7.799, 18.969], [5.471, 0.184, 22.282], [1.972, 1.442, 20.701], [0.119, 3.75, 17.154], [8.968, 9.223, 20.876], [1.972, 0.184, 22.279], [5.377, 7.94, 17.135], [2.027, 1.319, 18.514], [3.681, 9.124, 17.16], [5.69, 5.237, 16.83], [7.101, 3.628, 15.354], [7.148, 5.306, 18.914], [4.138, 4.035, 14.721], [1.905, 10.368, 16.898], [6.671, 1.613, 15.368], [6.688, 5.626, 14.69], [0.523, 5.113, 14.326], [8.332, 1.434, 14.363], [1.741, 8.592, 14.06], [0.33, 5.27, 18.685]]}, "structure_after_r2SCAN": {"cell_angstrom": [10.5, 10.5, 28.0], "elements": "Si O Si Si Si O O Si O O Si O O O O O Si O Si O O O O Si O Si Si O O O O Si O O O Si Si Si O O O Si Si Si Si O Si O O O O O O Si O O Si O O O O O O O O O Si O O Si O O Hf Hf O O O O Hf O Hf O O O O O O O Hf O O O O Hf Hf O O O Hf Hf O O Hf Hf O O O Hf O O O O O O O Hf Hf O Hf O O O O O O O O Hf O Hf O Hf Hf O O Hf O Hf O Hf O Hf Hf O O O O O Sc Nd Sc O Nd O", "tags": "0001010000011000011101010110001101000011101101101010110000110100111010112122212111221112112122221221222122112211222122111122111212112112212211111111111111", "positions_angstrom": [[4.517, 4.554, 6.282], [3.075, 4.313, 6.975], [4.161, 9.939, 6.299], [7.209, 8.322, 12.312], [8.043, 7.101, 6.365], [4.248, 0.763, 10.342], [4.951, 3.144, 5.626], [3.866, 0.668, 8.78], [1.1, 3.578, 8.642], [8.564, 9.489, 8.731], [5.426, 1.963, 6.643], [9.735, 0.343, 10.751], [10.537, 2.094, 12.645], [9.339, 2.092, 8.37], [1.422, 2.11, 6.535], [8.844, 5.83, 5.768], [1.598, 0.598, 7.116], [10.486, 3.344, 14.898], [3.37, 1.09, 11.679], [7.544, 9.177, 10.988], [9.036, 8.365, 6.427], [4.94, 4.866, 12.27], [6.899, 2.22, 7.208], [9.231, 7.461, 15.301], [2.257, 0.732, 8.594], [6.009, 5.533, 11.228], [9.003, 9.468, 10.292], [7.51, 6.721, 7.862], [4.508, 1.939, 7.996], [8.569, 0.456, 6.474], [9.395, 5.882, 11.551], [9.947, 7.322, 12.048], [5.689, 4.797, 7.389], [6.066, 9.061, 13.152], [2.621, 10.382, 6.08], [6.006, 6.187, 8.161], [9.541, 4.578, 6.484], [8.461, 1.982, 6.989], [3.648, 10.3, 12.701], [5.612, 6.045, 9.744], [10.011, 8.24, 10.696], [9.264, 9.726, 7.263], [3.798, 3.946, 13.144], [4.907, 10.021, 13.777], [1.624, 3.633, 7.089], [1.837, 1.055, 11.213], [0.38, 0.732, 11.867], [5.227, 0.574, 5.828], [6.575, 6.8, 12.112], [0.638, 4.596, 6.225], [2.376, 4.665, 13.187], [5.017, 7.252, 7.44], [0.56, 10.012, 12.856], [9.523, 2.558, 13.817], [9.304, 4.631, 8.117], [4.519, 5.859, 5.291], [5.155, 7.275, 5.814], [0.322, 10.137, 7.308], [7.652, 7.84, 15.313], [8.705, 3.807, 13.025], [6.736, 7.377, 5.43], [8.7, 8.008, 12.926], [4.384, 8.617, 5.393], [4.37, 9.854, 7.939], [0.792, 7.067, 12.897], [9.664, 3.525, 10.545], [8.77, 4.416, 11.529], [8.979, 3.137, 5.967], [4.11, 9.169, 14.927], [10.008, 3.449, 9.002], [3.762, 2.496, 12.374], [7.229, 4.488, 11.029], [3.935, 2.592, 21.012], [2.117, 6.224, 18.252], [9.178, 1.181, 20.527], [3.937, 1.219, 22.487], [2.188, 3.709, 20.71], [9.377, 7.379, 16.972], [0.436, 2.595, 21.008], [7.376, 2.314, 18.906], [5.72, 0.981, 18.423], [9.118, 4.747, 16.976], [5.684, 1.181, 20.526], [3.933, 6.479, 22.458], [2.272, 2.536, 16.838], [0.508, 7.596, 18.838], [2.218, 7.652, 16.754], [2.19, 8.966, 20.698], [5.647, 6.281, 18.35], [4.011, -0.184, 18.393], [7.436, 4.04, 22.531], [9.163, 9.934, 16.987], [3.932, 4.037, 22.533], [0.439, 7.849, 20.979], [5.684, 5.187, 22.096], [9.184, 3.706, 20.716], [10.492, 8.48, 15.18], [3.942, 9.275, 22.517], [9.188, -0.075, 22.104], [0.465, 8.944, 17.261], [5.684, 3.707, 20.721], [0.438, 4.04, 22.525], [7.438, 7.846, 20.983], [4.03, 3.58, 16.726], [0.435, 6.479, 22.45], [5.681, 6.434, 20.504], [3.96, 2.329, 18.81], [9.192, 6.074, 18.493], [5.693, 8.964, 20.701], [2.188, 6.439, 20.5], [9.074, 2.223, 17.014], [5.499, 0.949, 14.086], [7.433, 1.221, 22.488], [0.44, 9.277, 22.517], [0.438, 1.22, 22.478], [9.171, 0.864, 18.472], [3.94, 7.847, 20.98], [7.433, 6.48, 22.459], [7.46, 3.644, 17.332], [3.841, 7.546, 18.804], [5.68, 2.403, 16.896], [9.39, 6.018, 14.611], [9.18, 6.436, 20.501], [7.442, 9.276, 22.522], [6.203, -0.089, 16.605], [3.823, 5.078, 18.06], [0.501, -0.138, 18.7], [2.187, 5.187, 22.089], [7.393, -0.229, 18.801], [7.433, 2.593, 21.014], [0.484, 2.342, 18.782], [7.399, 8.883, 17.212], [9.185, 5.187, 22.091], [1.57, 5.088, 16.231], [7.448, 7.56, 18.796], [5.691, -0.075, 22.105], [2.192, 1.183, 20.525], [0.321, 3.545, 17.056], [9.188, 8.964, 20.699], [2.191, -0.075, 22.103], [5.588, 7.795, 17.003], [2.228, 1.078, 18.331], [3.847, 8.87, 17.027], [5.962, 5.087, 16.674], [7.382, 3.418, 15.258], [7.365, 5.079, 18.788], [4.363, 3.892, 14.686], [2.079, 10.162, 16.711], [6.959, 1.426, 15.247], [6.96, 5.4, 14.547], [0.852, 5.152, 14.35], [8.632, 1.312, 14.232], [1.88, 8.807, 13.986], [0.507, 5.01, 18.593]]}, "notes_on_the_results": {"known_limit": "Where our DFT code holds a lanthanide's 4f shell in the core, it uses pslibrary's PAW files with an added f projector. That projector was set by agreement with VASP, so a repeat in VASP isn't wholly independent. "}, "run_times": ["melt and quench of 2 cells with the learned potential PET-MAD, 64 runs (154 atoms): 2,997 to 4,966 s each on 4 vCPUs (AMD EPYC, Intel Xeon).", "r²SCAN relaxation in our DFT code, 128 runs (154 atoms): 98 to 805 s each on 16 vCPUs (AMD EPYC, Intel Xeon).", "HSE06 single point in our DFT code, 4 runs (154 atoms): 372 to 585 s each on 16 vCPUs (AMD EPYC)."]}